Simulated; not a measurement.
{"formula": "SrGa1.5Al2.5O7", "space_group": "C2/c", "property": "random alloy", "of": {"alloy": "Sr(Ga1-xAlx)4O7", "x": 0.625}, "method": {"name": "r²SCAN on a special quasirandom cell of 120 atoms, at 0 K and without the entropy of mixing; the gap is HSE06's without spin–orbit coupling, self-consistent on one k-point, plus what a dense mesh adds in the end members, and with degenerate band edges averaged", "program": "The DFT code, and icet 4.0 for the arrangement", "known_error": "In our tests on crystals other than halides to which it gave 4 to 6 eV, HSE06 missed 14 measured band gaps by 0.4 eV on average, nearly always too narrow, and 28 edges of absorption by as much, either way; in 15 alloys, mostly of tetrahedral semiconductors, its bowing was 0.2 eV off on average."}, "notes": ["The distances are means over each shared site's 4 nearest atoms.", "Ga is spread evenly over 2 kinds of site, though real atoms may prefer one."], "caution": "Some of these results are doubtful; see the notes after them.", "structure": {"cell": {"a": 13.221, "b": 9.098, "c": 5.609, "beta": 106.04}, "sites": [["Sr", "4e", 0, 0.1884, 0.25], [{"Ga": 0.375, "Al": 0.625}, "8f", 0.1207, 0.4401, 0.7631], [{"Ga": 0.375, "Al": 0.625}, "8f", 0.1686, 0.0875, 0.7954], ["O", "4e", 0, 0.4716, 0.25], ["O", "8f", 0.1179, 0.041, 0.0483], ["O", "8f", 0.1234, 0.2589, 0.6612], ["O", "8f", 0.1895, 0.4424, 0.0958]], "relaxed_in": "r²SCAN", "starting_structure": "one between the relaxed SrGa4O7 and SrAl4O7, both begun in the structure of SrGa4O7, which is a measured one from the Crystallography Open Database"}, "values": {"band_gap_eV": 5.02, "band_gap_with_spin_orbit_eV": 5.02, "gap_type": null, "valence_top_at": "Γ", "conduction_bottom_at": "Γ", "bowing_at_this_x_eV": 0.35, "end_members_gaps_in_this_structure_eV": {"SrGa4O7": 4.36, "SrAl4O7": 5.55}, "mixing_energy_meV_per_atom": 2.8, "interaction_parameter_eV_per_shared_site": 0.036, "formation_energy_eV_per_atom": -2.934, "density_g_per_cm3": 3.81, "volume_Å3_per_atom": 13.51, "volume_above_vegards_law_percent": 0.0, "mean_nearest_neighbour_distances_Å": {"Ga–O": 1.84, "Al–O": 1.77}}, "ground_state": {"method": "r²SCAN", "program": "dft", "energy_above_hull_meV_per_atom": 23}, "notes_on_the_results": {"notes": ["The direct and indirect gaps are too close to tell which is the smaller.", "Among measured and predicted phases the hull is of SrGa3Al9O19 (P6_3/mmc), SrGa2O4 (P2_1/c) and Sr2Al6O11 (Pnnm), and lies 20 meV per atom below the end members in this structure, from which the mixing energy is taken.", "The structure is the supercell's average, in SrGa4O7's symmetry, and the atoms lie up to 0.13 Å from its sites. A learned potential took the relaxation's first steps, and DFT finished it.", "The formation energy is relative to fcc Sr (ferromagnetic in r²SCAN, unlike the real metal; the moments lower that metal by about 8 meV per Sr atom), α-Ga, fcc Al and O₂ molecules."]}, "run_times": {"this_property": ["r²SCAN single point, 2 runs (24 atoms): 22 s (135 k-points) and 49 s (32 k-points, spin-polarised) on 4 vCPUs (AMD EPYC).", "r²SCAN relaxation (24 atoms, 32 k-points, 4 steps): 25 s on 4 vCPUs (Intel Xeon 6975P-C).", "r²SCAN single point with band energies, 2 runs (24 atoms, 32 k-points): 12 s (bands at 13 k-points) and 27 s (bands at 62 k-points) on 4 vCPUs (AMD EPYC).", "The learned potential PET-MAD, first guess at the structure, which DFT may not use (24 atoms): 15 s on 4 vCPUs (AMD EPYC).", "r²SCAN single point, 3 runs (24 atoms): from 13 s (40 k-points) to 23 s (32 k-points, spin-polarised) on 4 vCPUs (AMD EPYC), summing to 54 s.", "r²SCAN single point (24 atoms, 135 k-points): 14 s on 16 vCPUs (AMD EPYC).", "r²SCAN relaxation, 2 runs: 10 s (24 atoms, 32 k-points, 5 steps) and 73 s (120 atoms, 2×2×2 k-mesh, 4 steps) on 16 vCPUs (AMD EPYC).", "r²SCAN single point with band energies, 2 runs: 11 s (24 atoms, 32 k-points, bands at 78 k-points) and 20 s (120 atoms, 1 k-point, bands at 3 k-points) on 16 vCPUs (AMD EPYC).", "r²SCAN single point with band energies, 3 runs (24 atoms): from 8 s (5 k-points, bands at 2 k-points) to 11 s (32 k-points, bands at 5 k-points) on 4 vCPUs (AMD EPYC), summing to 28 s.", "The learned potential PET-MAD, relaxations of the shaken end members, with the choice of their supercell (120 atoms): 85 s on 4 vCPUs (AMD EPYC).", "HSE06 single point with band energies, 4 runs (24 atoms, bands at 2 k-points): from 18 s (24 k-points) to 29 s (5 k-points) on 16 vCPUs (AMD EPYC), summing to 85 s.", "icet and the learned potential PET-MAD, search for a special quasirandom structure, and its relaxation to start DFT from (120 atoms): 53 s on 4 vCPUs (Intel Xeon).", "r²SCAN+SOC single point with band energies, 2 runs (24 atoms, 5 k-points, bands at 2 k-points): 16 to 21 s each on 4 vCPUs (AMD EPYC).", "HSE06 single point with unfolded bands (120 atoms, 1 k-point, bands at 2 k-points): 21 min on 16 vCPUs (AMD EPYC).", "Together these used 7.0 vCPU-hours.", "Its runs, timed or not, include those on its pure end members."]}}